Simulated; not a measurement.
{"formula": "AuRuF6", "space_group": "R-3", "property": "surface energy and band edges", "of": {"face": "(1 0 -1 1)", "termination": "half a plane of Au, with F at 0.51 Å beneath it as cut"}, "method": {"name": "r²SCAN on a slab", "program": "dft"}, "notes": ["Those differ slightly, which adds to the error of any difference between the runs, and can by itself fail a check.", "The cut leaves half of one plane on each side, and a face that ends in a whole plane can have very different values.", "The cut breaks 11.1 Au–F (2.38 Å) bonds per nm², for the two new faces together.", "The slab is bare and stoichiometric. A learned potential (PET-OMat) chose its cut and starting positions, from which r²SCAN relaxed it, with its middle held.", "The values leave out spin–orbit coupling.", "The remaining notes are on the crystal's structure and ground state.", "The ground state's two gaps alone don't show whether spin–orbit coupling has inverted the bands.", "With spin–orbit coupling a gap in r²SCAN is usually too narrow, unless the bands are inverted, so it needn't be nearer the real one than the gap without.", "The magnetic orders were compared without spin–orbit coupling, which is strong on Ru, and can change which is lowest.", "r²SCAN can choose the wrong magnetic order, or give one to a crystal that really has none."], "caution": "Some of these results are doubtful; see the notes after them.", "values": {"surface_energy_J_per_m2": null, "ionisation_energy_eV": null, "electron_affinity_eV": null}, "structure": {"cell": {"a": 5.177, "c": 15.003}, "sites": [["Au", "3a", 0, 0, 0], ["Ru", "3b", 0, 0, 0.5], ["F", "18f", 0.0241, 0.3075, 0.4265]], "relaxed_in": "r²SCAN", "starting_structure": "a calculated one from the Alexandria database", "slab": {"atoms": 80, "thickness_A": 21.5, "surface_cell": {"a": 5.18, "b": 10.44, "gamma": 90.0}}}, "ground_state": {"method": "r²SCAN", "program": "dft", "energy_above_hull_meV_per_atom": 46, "magnetic_order": "ferromagnetic", "kind_of_order_is_decided_in_this_method": false}, "notes_on_the_results": {"notes": ["More than 3.5 Å below the face, neighbouring atoms move 0.5 Å against each other as the slab relaxes, so it may no longer be a piece of this crystal. So its figures are unreliable, and none is given as a value.", "The remaining notes are on the crystal's structure and ground state.", "The magnetic order is undecided, since the lowest states are too close to rank with confidence.", "The gap depends on the order: in r²SCAN and on the same k-points, another state, with opposed spins and no net moment, has a gap that is 0.19 eV wider.", "Without a U, the gap in r²SCAN of a compound with moments on an open d shell can be several times too narrow."], "on_the_method": {"known_error": "None applies, since it gives no value."}}, "run_times": {"this_property": ["The learned potential PET-OMat, first guess at the structure, which DFT may not use (8 atoms): 9 s on 4 vCPUs (AMD EPYC).", "The learned potential PET-OMat, screening and relaxations of candidate slabs, 3 runs (at most 96 atoms): from 2.0 min (1 face) to 9.9 min (14 faces) on 16 vCPUs (AMD EPYC), summing to 15 min.", "r²SCAN relaxation in a fixed cell, 8 runs (spin-polarised, cell with vacuum): from 42 s (32 atoms, 12 k-points, 6 steps) to 4.0 min (80 atoms, 15 k-points, 9 steps) on 16 vCPUs (AMD EPYC), summing to 12 min.", "r²SCAN single point, 12 runs (spin-polarised): from 12 s (16 atoms, 144 k-points) to 2.4 min (80 atoms, 18 k-points, cell with vacuum) on 16 vCPUs, summing to 10 min.", "r²SCAN single point with band energies, 3 runs (spin-polarised, cell with vacuum): from 83 s (48 atoms, 20 k-points, bands at 29 k-points) to 3.1 min (80 atoms, 18 k-points, bands at 22 k-points) on 16 vCPUs (AMD EPYC), summing to 5.9 min.", "r²SCAN single point with band energies, 2 runs (8 atoms, bands at 1 k-point, spin-polarised): 7 s (4×4×4 k-mesh) and 11 s (196 k-points) on 4 vCPUs (Intel Xeon).", "HSE06 single point with band energies (8 atoms, 4×4×4 k-mesh, bands at 2 k-points, spin-polarised): 25 s on 16 vCPUs (AMD EPYC).", "PBEsol+U single point, 6 runs (8 atoms, 25 k-points, spin-polarised): 5 to 10 s each on 4 vCPUs (AMD EPYC), summing to 42 s.", "PBEsol+U search for the lowest filling of the orbitals (8 atoms, 25 k-points, spin-polarised, light settings): 37 s on 4 vCPUs (AMD EPYC).", "HSE06 single point with band energies (8 atoms, 4×4×4 k-mesh, bands at 2 k-points, spin-polarised): 35 s on 16 vCPUs (AMD EPYC).", "HSE06 single point, 2 runs (32 atoms, 9 k-points, spin-polarised, cell with vacuum): 2.2 to 4.5 min each on 16 vCPUs.", "Together these used 14 vCPU-hours.", "These runs were for 4 cuts of its faces together."]}}